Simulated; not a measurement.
{"formula": "ZnCr2S4", "space_group": "Fd-3m", "property": "the elastic constants, and the bulk, shear and Young's moduli, in a hybrid", "method": {"name": "small strains in a hybrid, starting from the crystal as relaxed in PBE0", "program": "dft", "run_in": "PBE0", "as_run": ["The DFT code strained the relaxed crystal in PBE0. Its stresses aren't corrected for its coarse k-mesh, since r²SCAN may not hold this insulator's state."], "in_general": "The crystal is strained slightly along each independent direction, in the hybrid that relaxed it and its own magnetic order. Each cell's atoms are relaxed on a coarse k-mesh, and r²SCAN's change of stress on a fine one corrects for that, except in a magnetic or correlated insulator, or where a strain nearly closes r²SCAN's gap. The moduli are Hill's means at 0 K. The DFT code relaxes the crystal and each strained cell's atoms, and gives the stresses. Our own scripts combine them and fit the constants."}, "notes": ["The DFT code strained the relaxed crystal in PBE0. Its stresses aren't corrected for its coarse k-mesh, since r²SCAN may not hold this insulator's state."], "structure": {"origin_choice": 2, "cell": {"a": 10.009}, "sites": [["Zn", "8a", 0.125, 0.125, 0.125], ["Cr", "16d", 0.5, 0.5, 0.5], ["S", "32e", 0.2601, 0.2601, 0.2601]], "relaxed_in": "PBE0", "starting_structure": "a measured one from the Crystallography Open Database"}, "values": {"bulk_modulus_in_GPa": 97, "shear_modulus_in_GPa": 48, "Young's_modulus_in_GPa": 123}, "notes_on_the_results": {"notes": ["Elastic constants in GPa (atoms relaxed under strains of about 1%): C₁₁ = 146, C₁₂ = 72.2, C₄₄ = 56.6.", "A polycrystal, by Hill's mean: bulk modulus 96.9 GPa, shear modulus 47.7 GPa, Young's modulus 123 GPa, Poisson's ratio 0.29."]}, "run_times": {"this_calculation": ["PBE0 relaxation in a fixed cell for the elastic constants, 3 runs (14 atoms, 3×3×3 k-mesh, spin-polarised): from 32 s (1 step) to 40 s (3 steps) on 16 vCPUs, summing to 1.7 min."]}}